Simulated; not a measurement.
{"series": "Ru adatoms on monolayer WS₂, under strain", "what_changes": "the biaxial strain", "about": "These values are gathered from the members' own records, and the series may have further members that aren't given here. A pair of members is compared in the methods that have both. The methods disagree on it if two put it in opposite orders, each by more than any stated margin, and it's otherwise too close to tell if one is within that margin. Signs are counted likewise. A percentage is null where the mean size is within the margin. Agreement between methods doesn't show that they're right.", "quantities": [{"quantity": "barrier for hopping, in the easiest direction, in eV", "methods_and_checks": ["Plane-wave PAW in the DFT code. Sites and paths were searched on a learned potential that was corrected to each member's first method, and were converged in every semilocal one, while any hybrid's values are single points. A barrier for hopping is the highest saddle on the lowest route that was found from the adatom's lowest site to a copy of it, less that site's energy. On flat faces, mostly of metals, r²SCAN+rVV10's barriers have a median error of 26% against 87 measurements, which misses our mark of 20%. Only 9 of them weren't on metals."], "members": [{"member": "no strain", "r²SCAN+rVV10": 0.986, "rev-vdW-DF2": 1.049, "PBEsol": 1.24, "HSE06": 0.842}, {"member": "1.5% of biaxial tension", "r²SCAN+rVV10": 1.054, "rev-vdW-DF2": 1.106, "PBEsol": 1.289, "HSE06": 0.935}, {"member": "3% of biaxial tension", "r²SCAN+rVV10": 0.963, "rev-vdW-DF2": 0.988, "PBEsol": 1.06, "HSE06": 0.978}], "agreement": {"margin": 0.02, "all methods": {"on_each_member's_sign": {"agree": 3, "disagree": 0}, "on_each_pair's_order": {"agree": 1, "disagree": 2}}, "rev-vdW-DF2 against r²SCAN+rVV10": {"on_each_member's_sign": {"agree": 3, "disagree": 0}, "on_each_pair's_order": {"agree": 3, "disagree": 0}, "mean_difference": 0.0467, "mean_absolute_difference_as_percent_of_the_mean_size": 4.7, "mean_absolute_difference_in_changes_between_members_as_percent_of_their_mean_size": 41.8}, "PBEsol against r²SCAN+rVV10": {"on_each_member's_sign": {"agree": 3, "disagree": 0}, "on_each_pair's_order": {"agree": 3, "disagree": 0}, "mean_difference": 0.195, "mean_absolute_difference_as_percent_of_the_mean_size": 19.5, "mean_absolute_difference_in_changes_between_members_as_percent_of_their_mean_size": 172.5}, "HSE06 against r²SCAN+rVV10": {"on_each_member's_sign": {"agree": 3, "disagree": 0}, "on_each_pair's_order": {"agree": 1, "disagree": 2}, "mean_difference": -0.0827, "mean_absolute_difference_as_percent_of_the_mean_size": 9.3, "mean_absolute_difference_in_changes_between_members_as_percent_of_their_mean_size": 174.7}}}, {"quantity": "adsorption energy, in eV", "methods_and_checks": ["Plane-wave PAW in the DFT code. Sites and paths were searched on a learned potential that was corrected to each member's first method, and were converged in every semilocal one, while any hybrid's values are single points. An adsorption energy is from the clean slab and the free atom, and is negative where the atom binds. Against 26 measured adsorption energies of metal atoms, nearly all on metals, r²SCAN+rVV10's median error is 26% (0.53 eV; always guessing the measured median gives 15%), and it binds too strongly in 21. That misses our mark of 10%."], "members": [{"member": "no strain", "r²SCAN+rVV10": -2.52, "rev-vdW-DF2": -2.875, "PBEsol": -3.459, "HSE06+D3(BJ)": -2.437}, {"member": "1.5% of biaxial tension", "r²SCAN+rVV10": -2.602, "rev-vdW-DF2": -2.94, "PBEsol": -3.517, "HSE06+D3(BJ)": -2.51}, {"member": "3% of biaxial tension", "r²SCAN+rVV10": -2.691, "rev-vdW-DF2": -3.013, "PBEsol": -3.583, "HSE06+D3(BJ)": -2.59}], "agreement": {"margin": 0.02, "all methods": {"on_each_member's_sign": {"agree": 3, "disagree": 0}, "on_each_pair's_order": {"agree": 3, "disagree": 0}}, "rev-vdW-DF2 against r²SCAN+rVV10": {"on_each_member's_sign": {"agree": 3, "disagree": 0}, "on_each_pair's_order": {"agree": 3, "disagree": 0}, "mean_difference": -0.338, "mean_absolute_difference_as_percent_of_the_mean_size": 13.0, "mean_absolute_difference_in_changes_between_members_as_percent_of_their_mean_size": 19.3}, "PBEsol against r²SCAN+rVV10": {"on_each_member's_sign": {"agree": 3, "disagree": 0}, "on_each_pair's_order": {"agree": 3, "disagree": 0}, "mean_difference": -0.915, "mean_absolute_difference_as_percent_of_the_mean_size": 35.1, "mean_absolute_difference_in_changes_between_members_as_percent_of_their_mean_size": 27.5}, "HSE06+D3(BJ) against r²SCAN+rVV10": {"on_each_member's_sign": {"agree": 3, "disagree": 0}, "on_each_pair's_order": {"agree": 3, "disagree": 0}, "mean_difference": 0.092, "mean_absolute_difference_as_percent_of_the_mean_size": 3.5, "mean_absolute_difference_in_changes_between_members_as_percent_of_their_mean_size": 10.5}}}]}